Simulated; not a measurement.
{"formula": "CaMgBi2", "space_group": "I4/mmm", "property": "relaxed structure and formation energy", "method": {"name": "r²SCAN+rVV10", "program": "our DFT code"}, "notes": ["A learned potential took the relaxation's first steps, and DFT finished it. No distortion of lower symmetry was looked for, except any that an order of spins or orbitals brings, so the crystal may be unstable against one.", "The hull is built from a list of measured and predicted phases of these elements, in the same method. Most of those were relaxed by a learned potential and then loosely by DFT, which in a few left the potential's cell as it was.", "Without spin–orbit coupling, which lowers free atoms of Tl, Pb, Bi and Po, the cohesive energy is too high.", "The states at the Fermi level are averaged over about 0.1 eV.", "A label such as Bi1 counts that element's sites, in the structure's order.", "The formation energy is relative to fcc Ca, hcp Mg and rhombohedral Bi."], "structure": {"cell": {"a": 4.533, "c": 22.905}, "sites": [["Ca", "4e", 0, 0, 0.1098], ["Mg", "4d", 0, 0.5, 0.25], ["Bi", "4c", 0, 0.5, 0], ["Bi", "4e", 0, 0, 0.3337]], "relaxed_in": "r²SCAN+rVV10", "before_relaxation": {"source": "a calculated one from the Alexandria database", "space_group": "I4/mmm", "cell": {"a": 4.598, "c": 22.938}, "sites": [["Ca", "4e", 0, 0, 0.1111], ["Mg", "4d", 0, 0.5, 0.25], ["Bi", "4c", 0, 0.5, 0], ["Bi", "4e", 0, 0, 0.3359]]}}, "values": {"formation_energy_eV_per_atom": -0.64, "energy_above_hull_meV_per_atom": 37, "cohesive_energy_eV_per_atom": 2.92, "band_gap_eV": 0.0, "states_at_fermi_level_per_eV_per_atom": 0.23, "unenhanced_sommerfeld_coefficient_mJ_per_K2_per_mol_of_atoms": 0.55, "density_g_per_cm3": 6.81, "volume_Å3_per_atom": 29.42, "magnetic_order": "none", "formation_energy_with_spin_orbit_eV_per_atom": -0.622, "band_gap_with_spin_orbit_eV": 0.0, "states_at_fermi_level_with_spin_orbit_per_eV_per_atom": null, "dimensions_of_bonding": 3, "is_polar": false, "nearest_neighbours_Å": {"Mg–Bi": 2.97, "Bi–Bi": 3.21, "Ca–Bi": 3.39}, "neighbours": {"Ca": "8 Bi (4 at 3.39 and 4 at 3.46 Å) and 4 Mg at 3.93 Å", "Mg": "4 Bi at 2.97 Å, 4 Mg at 3.21 Å and 4 Ca at 3.93 Å", "Bi1": "4 Bi at 3.21 Å and 4 Ca at 3.39 Å", "Bi2": "4 Mg at 2.97 Å and 4 Ca at 3.46 Å"}, "lowest_mixture_of_other_formulas": [{"formula": "CaMg2Bi2", "space_group": "P-3m1", "share_of_atoms": 0.625, "formation_energy_eV_per_atom": -0.698, "structure_is_from": "the Materials Project"}, {"formula": "CaBi2", "space_group": "Cmcm", "share_of_atoms": 0.375, "formation_energy_eV_per_atom": -0.641, "structure_is_from": "the Materials Project"}], "energy_above_that_mixture_meV_per_atom": 37}, "notes_on_the_results": {"notes": ["The values with spin–orbit coupling rest on a further run, with no atom moved. All the others leave it out. In our tests on six compounds, our DFT code and VASP differed by 0.01 eV per atom on average in the coupling's effect on the formation energy. Its states at the Fermi level have no value with spin–orbit coupling, since the further runs, on their own k-points, don't agree well enough with the ground state.", "Another structure of this formula, one from Alexandria in space group P4/nmm, lies 4 meV per atom below the crystal, which counts as a tie, and has nearly the same volume.", "No moments survive from a start with parallel spins.", "It has no gap, as the valence and conduction bands overlap, by at least 0.31 eV.", "With spin–orbit coupling it has no gap, as the valence and conduction bands overlap by at least 0.06 eV. Without it there is none, as they overlap by at least 0.31 eV. The two overlaps come from different k-points, so a change in them needn't all be the coupling's."], "on_the_method": {"known_error": "On compounds with a large volume per atom in our tests, it missed measured formation enthalpies by 0.06 eV per atom and volumes by 1.7% on average. Its competing phases and elements may have used any of our builds. Put on one zero, their energies agreed within 0.13 meV per atom in nine of ten, but about one magnetic run in fifty ended in another state."}}, "run_times": {"relaxation_and_ground_state": ["The learned potential PET-MAD, first guess at the structure, which DFT may not use (8 atoms): 11 s on 4 vCPUs (AMD EPYC).", "Our DFT code, r²SCAN+rVV10 single point, 4 runs (8 atoms): from 7 s (128 k-points, light settings) to 30 s (512 k-points) on 4 vCPUs (Intel Xeon), summing to 62 s.", "Our DFT code, r²SCAN+rVV10 relaxation (8 atoms, 243 k-points, 6 steps): 11 s on 16 vCPUs (Intel Xeon).", "Our DFT code, r²SCAN+rVV10 single point with band energies, 2 runs (8 atoms, 243 k-points): 6 s (bands at 314 k-points) and 7 s (bands at 87 k-points) on 16 vCPUs (AMD EPYC).", "Our DFT code, r²SCAN+rVV10 single point with band energies, 2 runs (8 atoms, 243 k-points): 20 s (bands at 15 k-points) and 21 s (bands at 50 k-points) on 4 vCPUs (Intel Xeon).", "Our DFT code, r²SCAN+rVV10 single point with density of states (8 atoms, 147 k-points, 1,176-point k-mesh for the density of states): 8 s on 16 vCPUs (Intel Xeon).", "Our DFT code, r²SCAN+rVV10+SOC single point with density of states (8 atoms, 147 k-points, 1,176-point k-mesh for the density of states): 1.8 min on 16 vCPUs (Intel Xeon).", "Our DFT code, r²SCAN+rVV10+SOC single point with band energies (8 atoms, 147 k-points, bands at 11 k-points): 8 s on 16 vCPUs (AMD EPYC).", "Together these used 47 vCPU-minutes."]}}